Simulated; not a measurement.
{"formula": "La5Ni4", "space_group": "C2/m", "property": "plasma frequency and Fermi velocity", "method": {"name": "r²SCAN", "program": "The DFT code and BoltzTraP2 26.3.1", "known_error": "In our tests on 28 metals, its plasma frequencies missed the measured ones by 13% in the median and were mostly too high, most of all in the magnets Fe and FeSn, at 1.7 and 2.6 times the measured."}, "notes": ["BoltzTraP2 interpolated the bands from 1986 irreducible k-points. The sums over the Fermi surface are at 300 K, without spin–orbit coupling. The plasma frequency is Drude's, unscreened. All electrons are taken to have one mean free path λ, which isn't calculated. Correlations that make electrons heavier are left out."], "values": {"plasma_frequency_eV": 2.7, "rms_fermi_velocity_1e5_m_per_s": 2.68, "resistivity_times_mean_free_path_1e-16_ohm_m2": 19.5, "lowest_plasma_frequency_eV": 2.33, "highest_plasma_frequency_eV": 3.11, "resistivity_times_mean_free_path_along_best_axis_1e-16_ohm_m2": 14.6, "resistivity_times_mean_free_path_along_worst_axis_1e-16_ohm_m2": 25.8}, "structure": {"cell": {"a": 11.979, "b": 3.823, "c": 10.289, "beta": 109.61}, "sites": [["La", "2a", 0, 0, 0], ["La", "4i", 0.0995, 0, 0.3966], ["La", "4i", 0.224, 0, 0.817], ["Ni", "4i", 0.3986, 0, 0.394], ["Ni", "4i", 0.4603, 0, 0.1788]], "relaxed_in": "r²SCAN", "starting_structure": "a calculated one from the Alexandria database"}, "ground_state": {"method": "r²SCAN", "program": "dft", "energy_above_hull_meV_per_atom": 16, "magnetic_order": "none"}, "notes_on_the_results": {"notes": ["The plasma frequency is 3.11 eV along b, 2.60 at 4° from the normal to the ab plane and 2.33 at 4° from a, with a root mean square of 2.70. On their own k-mesh, these sums have 0.96 states per eV and atom at the Fermi level.", "The resistivity times λ is 14.6 × 10⁻¹⁶ Ω m² along b, 21.6 at 2° from the normal to the ab plane and 25.8 at 2° from a, with a harmonic mean of 19.5."]}, "run_times": {"this_property": ["r²SCAN single point with band energies, 8 runs (9 atoms, 200 k-points): from 16 s (bands at 112 k-points) to 37 s (bands at 993 k-points) on 16 vCPUs (AMD EPYC), summing to 3.9 min.", "BoltzTraP2, band interpolation and Boltzmann transport, 4 runs (9 atoms, 8 bands): from 2 s (112 irreducible k-points) to 18 s (1,986 irreducible k-points) on 4 vCPUs (AMD EPYC), summing to 27 s.", "Together these used 64 vCPU-minutes."]}}